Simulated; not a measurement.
{"formula": "Pd2P2O7", "space_group": "C2/c", "property": "spin–orbit splittings at the band edges", "method": {"name": "r²SCAN with spin–orbit coupling", "program": "dft", "known_error": "In our tests on 11 semiconductors with no atom heavier than tellurium, r²SCAN's split-off energies were typically 5% under the measured ones (in Carrier and Wei, arXiv:cond-mat/0403409), while its gaps are usually too narrow, and its spin splittings have had only one test against measurement (Sakano et al., arXiv:1205.3005)."}, "notes": ["The bands, and so the gap, were made self-consistent with spin–orbit coupling, with no atom moved.", "The crystal has an inversion, which with time reversal keeps every level twofold, so no band's spins are split.", "Coordinates of k are in the reciprocal axes of the conventional cell.", "The remaining notes are on the crystal's structure and ground state.", "In our tests on compounds of Rh, Ir, Pd, Pt or Au with oxygen or a halogen, the gap in r²SCAN was typically 30 to 50% narrower than HSE06's, which may itself be too wide."], "caution": "The crystal's structure or ground state is in some doubt; see the notes after the results.", "values": {"r²SCAN_gap_without_the_coupling_eV": 1.17, "r²SCAN_gap_with_the_coupling_eV": 1.14, "valence_top_at": "zone-boundary point k = (1, 0, 0)", "conduction_bottom_at": "near k = (0.58, 0, −0.34)", "valence_spin_splitting_meV": 0, "valence_spin_splitting_coefficient_α_eV_Å": 0, "conduction_spin_splitting_meV": 0, "conduction_spin_splitting_coefficient_α_eV_Å": 0}, "structure": {"cell": {"a": 13.194, "b": 5.317, "c": 8.019, "beta": 97.72}, "sites": [["Pd", "4a", 0, 0, 0], ["Pd", "4c", 0.25, 0.25, 0], ["P", "8f", 0.1094, 0.3759, 0.2684], ["O", "4e", 0, 0.5138, 0.25], ["O", "8f", 0.1115, 0.2513, 0.0915], ["O", "8f", 0.1128, 0.1889, 0.4108], ["O", "8f", 0.1902, 0.4237, 0.788]], "relaxed_in": "r²SCAN", "starting_structure": "a calculated one from the Materials Project"}, "ground_state": {"method": "r²SCAN", "program": "dft", "energy_above_hull_meV_per_atom": 0, "magnetic_order": "none"}, "notes_on_the_results": {"notes": ["Without the coupling, neither edge is a threefold level that lies clear of the other bands, so no split-off energy is given.", "The remaining notes are on the crystal's structure and ground state.", "Learned potentials relaxed some other structures of this formula and put them higher, and DFT didn't calculate them, so one may still be lower."]}, "run_times": {"this_property": ["r²SCAN+SOC single point with band energies (22 atoms, 36 k-points, with a search for the band edges): 9.8 min on 16 vCPUs (Intel Xeon)."]}}